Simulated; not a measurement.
{"formula": "Rb2Hg3Se4", "space_group": "Ibam", "property": "dielectric response", "method": {"name": "r²SCAN perturbation theory for the field, and r²SCAN+rVV10 finite displacements for the vibrations, at 0 K", "program": "dft", "known_error": "In our tests against measurements, in r²SCAN, electronic permittivities of main-group and closed-shell compounds were typically 4% too high (65 crystals), and static ones from 20 to 40 were 16% off (20, mostly measured at room temperature)."}, "notes": ["The indices and the reflectance, at normal incidence, hold well below the gap and above the vibrations, and the polarisability is by Clausius and Mossotti's relation. A single permittivity is a mean over directions, and the single index and the reflectance follow from the mean electronic permittivity. The principal indices are listed lowest first, and the birefringence is their spread.", "Tensors have x along a and y in the plane of a and b, and a Born tensor is that of the atom at its site's listed position, with a row for each direction of the field. An element's sites are numbered in the structure's order.", "The listed frequencies are harmonic, at Γ and transverse, with each degenerate set given once. Stability away from Γ wasn't calculated.", "The values leave out spin–orbit coupling.", "The remaining notes are on the crystal's structure and ground state.", "The gap in r²SCAN+rVV10 is typically 20 to 30% too narrow, by our tests."], "structure": {"cell": {"a": 6.424, "b": 11.704, "c": 14.492}, "sites": [["Rb", "8j", 0.2294, 0.3804, 0], ["Hg", "4a", 0, 0, 0.25], ["Hg", "8g", 0, 0.3391, 0.25], ["Se", "16k", 0.2236, 0.1315, 0.133]], "relaxed_in": "r²SCAN+rVV10", "starting_structure": "a calculated one from the Materials Project"}, "values": {"static_permittivity": 25.7, "electronic_permittivity": 5.64, "ionic_permittivity": 20.1, "refractive_index": 2.38, "principal_refractive_indices": [2.278, 2.338, 2.504], "birefringence": 0.226, "reflectance_below_the_gap": 0.166, "electronic_polarisability_Å3_per_formula_unit": 39.5, "static_permittivity_tensor": [[17.3, 0, 0], [0, 49.2, 0], [0, 0, 10.6]], "electronic_permittivity_tensor": [[6.27, 0, 0], [0, 5.47, 0], [0, 0, 5.19]], "born_charges_e": [{"site": "Rb", "mean": 1.4, "tensor": [[1.26, 0, 0], [-0.02, 1.22, 0], [0, 0, 1.73]]}, {"site": "Hg1", "mean": 2.27, "tensor": [[2.71, 0, 0], [0, 2.69, 0], [0, 0, 1.39]]}, {"site": "Hg2", "mean": 1.56, "tensor": [[2.2, 0, 1.0], [0, 1.66, 0], [0.59, 0, 0.83]]}, {"site": "Se", "mean": -2.05, "tensor": [[-2.41, -0.22, -0.02], [-0.31, -2.11, -0.02], [-0.13, 0.08, -1.63]]}], "infrared_active_frequencies_cm-1": [21, 34, 37, 38, 38, 45, 46, 54, 64, 64, 74, 86, 92, 137, 139, 142, 187, 235, 237], "permittivity_that_each_adds": [13.3, 0.0, 0.89, 0.02, 0.44, 0.77, 0.0, 0.02, 1.41, 0.59, 0.57, 0.0, 0.96, 0.42, 0.29, 0.13, 0.01, 0.17, 0.08], "other_optical_frequencies_cm-1": [28, 31, 34, 34, 36, 36, 39, 42, 49, 50, 51, 61, 62, 66, 68, 68, 75, 81, 82, 88, 91, 102, 125, 138, 143, 147, 150, 187, 189, 195, 234, 242], "highest_polar_longitudinal_frequency_cm-1": 246}, "ground_state": {"method": "r²SCAN+rVV10", "program": "dft", "energy_above_hull_meV_per_atom": 0, "magnetic_order": "none"}, "notes_on_the_results": {"notes": ["Of the 20.1 that the ions add to the mean permittivity, 13.3 comes from the vibration at 21 cm⁻¹ (kinetic energy 40% Se, 38% Hg and 22% Rb). The polar vibrations' mean frequency, weighted by what each adds and taken over inverse squares, is 25 cm⁻¹.", "The lowest optical vibration's kinetic energy is 40% Se, 38% Hg and 22% Rb, and the highest one's 61% Se and 39% Hg.", "The structure's symmetry forbids piezoelectricity."]}, "run_times": {"this_property": ["r²SCAN+rVV10 finite-difference Γ-point phonons with their ground state (18 atoms, 45 k-points): 2.7 min on 16 vCPUs (AMD EPYC).", "r²SCAN DFPT permittivity and Born charges with their ground state (18 atoms, 45 k-points, further k-points of its own for the field's response): 2.2 min on 16 vCPUs (AMD EPYC).", "Together these used 78 vCPU-minutes."]}}